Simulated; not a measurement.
{"formula": "Ba3Cr2MoO9", "space_group": "P6_3/mmc", "property": "phonon spectrum", "method": {"name": "harmonic phonons by finite displacements in r²SCAN+U", "program": "The DFT code for the forces and phonopy 4.13 for the interpolation, with our own scripts for the force constants and sums", "known_error": "In our tests of r²SCAN on magnetic insulators, mostly with a U, the highest optical frequency at Γ, without any longitudinal shift, was typically 1% from the measured one and at worst 35% (17 crystals), and the entropy, which lacks the spins' part, up to 22% too low (4)."}, "notes": ["The force constants are from frozen waves at 6 distinct wavevectors, on a superlattice that is at least 11 Å across.", "Its magnetic state has less symmetry than its space group, as has any distortion that comes with it, which can split modes, and where it makes two kinds of one named point, the softer is listed.", "The LO–TO splitting is from Born charges and ε∞ found by perturbation theory with PBEsol+U, on the crystal as relaxed in PBEsol+U, with a U of 2.8 eV on Cr and 4.38 eV on Mo, so the longitudinal modes and the highest frequency are less sure than the rest.", "The sums over the modes are given whether or not the crystal survives to each temperature, and leave out anharmonicity, thermal expansion and the spins' part.", "An instability between the calculated wavevectors could be missed, as could a weak one to a uniform strain.", "The Debye temperature is that of a Debye spectrum with the same mean frequency, and can lie far from the usual one, which rests on the sound waves.", "The dispersion's lines are in the reciprocal axes of the conventional cell, and run from Γ up to the wave that doubles the primitive cell. A point with * is interpolated, which is least sure for the lowest branches, and can make a real mode imaginary. At ζ = 0 the longitudinal modes have their shift for that direction. The moments make some equivalent directions unlike. Each line is only one of those, and its indices don't say which.", "The remaining notes are on the crystal's structure and ground state.", "In our tests on oxides, the gap in r²SCAN with a U missed measured ones by 0.5 eV on average, and was about as often too wide as too narrow.", "r²SCAN+U can choose the wrong magnetic order, or give one to a crystal that really has none."], "structure": {"cell": {"a": 5.702, "c": 13.992}, "sites": [["Ba", "2b", 0, 0, 0.25], ["Ba", "4f", "1/3", "2/3", 0.1007], ["Cr", "4f", "1/3", "2/3", 0.6597], ["Mo", "2a", 0, 0, 0], ["O", "6h", 0.5162, 0.0324, 0.25], ["O", "12k", 0.1608, 0.3216, 0.5783]], "relaxed_in": "r²SCAN+U (U = 1 eV on Cr and 2.7 eV on Mo)", "starting_structure": "a calculated one from the Materials Project"}, "values": {"has_imaginary_modes": false, "highest_frequency_cm-1": 756, "optical_frequencies_at_gamma_cm-1": [72, 72, 73, 73, 95, 96, 101, 104, 104, 110, 114, 114, 124, 124, 130, 137, 149, 149, 150, 150, 156, 156, 159, 175, 176, 188, 199, 202, 206, 207, 211, 226, 226, 261, 272, 293, 295, 297, 300, 301, 305, 307, 307, 310, 314, 361, 361, 365, 368, 369, 370, 384, 399, 399, 399, 400, 424, 426, 430, 432, 433, 434, 435, 437, 437, 440, 453, 474, 512, 513, 527, 528, 551, 553, 566, 571, 573, 573, 577, 580, 609, 629, 630, 666, 709, 756, 756], "frequencies_at_zone_boundary_cm-1": {"A": [41, 41, 41, 41, 72, 72, 93, 93, 93, 93, 104, 104, 110, 110, 121, 121, 121, 121, 147, 147, 147, 147, 163, 163, 167, 167, 168, 168, 173, 173, 216, 216, 217, 217, 242, 242, 247, 247, 294, 294, 298, 298, 306, 306, 307, 307, 310, 310, 364, 364, 365, 365, 375, 375, 399, 399, 400, 400, 427, 427, 429, 429, 432, 432, 436, 436, 436, 436, 448, 448, 518, 518, 519, 519, 559, 559, 561, 561, 575, 575, 578, 578, 609, 609, 629, 629, 707, 707, 756, 756], "M": [78, 79, 82, 88, 90, 93, 96, 99, 103, 104, 104, 105, 105, 106, 113, 125, 138, 144, 149, 152, 159, 160, 169, 174, 179, 197, 197, 198, 213, 216, 220, 227, 233, 239, 240, 246, 249, 259, 267, 273, 283, 285, 302, 303, 307, 333, 338, 340, 347, 376, 379, 384, 385, 389, 390, 397, 402, 407, 411, 416, 418, 428, 432, 432, 446, 448, 455, 459, 461, 471, 480, 485, 511, 519, 525, 534, 545, 565, 565, 568, 574, 584, 607, 618, 655, 669, 674, 692, 748, 749], "L": [79, 79, 85, 85, 91, 91, 101, 101, 102, 102, 104, 104, 106, 106, 118, 118, 139, 139, 154, 154, 154, 154, 176, 176, 190, 190, 203, 203, 207, 207, 226, 226, 237, 237, 241, 241, 261, 261, 266, 266, 270, 270, 307, 307, 327, 327, 337, 337, 363, 363, 379, 379, 384, 384, 397, 397, 406, 406, 413, 413, 427, 427, 433, 433, 444, 444, 459, 459, 460, 460, 484, 484, 516, 516, 525, 525, 556, 556, 566, 566, 581, 581, 612, 612, 660, 660, 685, 685, 748, 748]}, "dispersion_cm-1": {"(ζ, 0, 0)": {"ζ = 0": [0, 0, 0, 72, 72, 73, 73, 95, 96, 101, 104, 104, 110, 114, 114, 124, 124, 130, 137, 149, 149, 150, 155, 156, 159, 175, 175, 176, 188, 199, 202, 206, 207, 211, 226, 227, 261, 272, 293, 295, 297, 300, 301, 305, 307, 307, 310, 314, 361, 361, 365, 369, 370, 384, 395, 399, 399, 400, 424, 426, 430, 432, 433, 434, 435, 435, 437, 437, 440, 453, 474, 513, 527, 528, 551, 553, 564, 566, 571, 573, 577, 580, 609, 629, 630, 660, 666, 709, 756, 756], "ζ = 1/4*": [55, 56, 81, 81, 82, 86, 90, 95, 100, 101, 106, 107, 110, 112, 118, 119, 123, 136, 138, 150, 153, 160, 167, 170, 175, 177, 182, 187, 194, 200, 203, 213, 230, 231, 238, 240, 247, 269, 271, 286, 295, 296, 298, 304, 309, 323, 326, 327, 365, 370, 370, 371, 373, 385, 386, 393, 396, 404, 424, 426, 426, 428, 432, 434, 439, 444, 445, 449, 450, 458, 476, 505, 512, 524, 526, 549, 554, 562, 571, 572, 572, 582, 615, 623, 651, 661, 677, 691, 752, 753], "ζ = 1/2": [78, 79, 82, 88, 90, 93, 96, 99, 103, 104, 104, 105, 105, 106, 113, 125, 138, 144, 149, 152, 159, 160, 169, 174, 179, 197, 197, 198, 213, 216, 220, 227, 233, 239, 240, 246, 249, 259, 267, 273, 283, 285, 302, 303, 307, 333, 338, 340, 347, 376, 379, 384, 385, 389, 390, 397, 402, 407, 411, 416, 418, 428, 432, 432, 446, 448, 455, 459, 461, 471, 480, 485, 511, 519, 525, 534, 545, 565, 565, 568, 574, 584, 607, 618, 655, 669, 674, 692, 748, 749]}, "(ζ, ζ, 0)": {"ζ = 0": [0, 0, 0, 72, 72, 73, 73, 95, 96, 101, 104, 104, 110, 114, 114, 124, 124, 130, 137, 149, 149, 150, 155, 156, 159, 175, 175, 176, 188, 199, 202, 206, 207, 211, 226, 228, 261, 272, 293, 295, 297, 300, 301, 305, 307, 307, 310, 314, 361, 361, 365, 368, 370, 384, 395, 399, 399, 400, 424, 426, 430, 432, 433, 434, 435, 435, 437, 437, 440, 453, 474, 512, 527, 528, 551, 553, 564, 566, 571, 573, 577, 580, 609, 629, 630, 661, 666, 709, 756, 756], "ζ = 1/3*": [78, 80, 82, 83, 89, 90, 97, 97, 98, 104, 105, 106, 117, 118, 119, 125, 127, 134, 152, 157, 159, 185, 185, 196, 198, 199, 200, 208, 209, 215, 216, 217, 219, 222, 224, 256, 261, 265, 268, 268, 278, 286, 293, 295, 331, 333, 337, 344, 357, 374, 377, 390, 392, 393, 398, 399, 401, 401, 403, 404, 425, 425, 427, 435, 453, 454, 456, 460, 460, 462, 480, 480, 501, 531, 537, 539, 543, 555, 563, 566, 568, 572, 612, 613, 662, 664, 682, 686, 747, 748], "ζ = 1/2": [78, 79, 82, 88, 90, 93, 96, 99, 103, 104, 104, 105, 105, 106, 113, 125, 138, 144, 149, 152, 159, 160, 169, 174, 179, 197, 197, 198, 213, 216, 220, 227, 233, 239, 240, 246, 249, 259, 267, 273, 283, 285, 302, 303, 307, 333, 338, 340, 347, 376, 379, 384, 385, 389, 390, 397, 402, 407, 411, 416, 418, 428, 432, 432, 446, 448, 455, 459, 461, 471, 480, 485, 511, 519, 525, 534, 545, 565, 565, 568, 574, 584, 607, 618, 655, 669, 674, 692, 748, 749]}, "(0, 0, ζ)": {"ζ = 0": [0, 0, 0, 72, 72, 73, 73, 96, 96, 101, 104, 104, 110, 114, 114, 124, 124, 130, 149, 149, 150, 150, 155, 156, 159, 160, 175, 176, 188, 199, 202, 206, 207, 211, 225, 226, 261, 272, 293, 295, 297, 300, 301, 305, 307, 307, 310, 314, 361, 361, 365, 368, 369, 384, 399, 399, 399, 400, 424, 426, 430, 431, 432, 433, 435, 435, 437, 437, 440, 453, 512, 513, 527, 528, 551, 553, 566, 571, 573, 573, 577, 580, 599, 609, 629, 630, 697, 709, 756, 756], "ζ = 1/4*": [21, 21, 39, 58, 58, 84, 84, 90, 98, 100, 100, 104, 110, 117, 117, 123, 123, 124, 148, 148, 148, 148, 160, 161, 161, 163, 171, 173, 174, 188, 209, 210, 222, 223, 224, 225, 255, 265, 293, 295, 297, 299, 303, 305, 307, 307, 309, 312, 362, 362, 367, 368, 369, 381, 399, 399, 399, 400, 425, 427, 429, 431, 431, 432, 435, 435, 436, 437, 443, 451, 514, 515, 524, 525, 554, 556, 564, 567, 574, 576, 576, 580, 603, 610, 629, 629, 701, 709, 756, 756], "ζ = 1/2": [41, 41, 41, 41, 72, 72, 93, 93, 93, 93, 104, 104, 110, 110, 121, 121, 121, 121, 147, 147, 147, 147, 163, 163, 167, 167, 168, 168, 173, 173, 216, 216, 217, 217, 242, 242, 247, 247, 294, 294, 298, 298, 306, 306, 307, 307, 310, 310, 364, 364, 365, 365, 375, 375, 399, 399, 400, 400, 427, 427, 429, 429, 432, 432, 436, 436, 436, 436, 448, 448, 518, 518, 519, 519, 559, 559, 561, 561, 575, 575, 578, 578, 609, 609, 629, 629, 707, 707, 756, 756]}}, "density_of_states": {"bin_width_cm-1": 40, "percent_of_modes": [0, 3, 14, 7, 8, 7, 6, 6, 3, 9, 9, 7, 3, 5, 5, 2, 2, 2, 2]}, "mean_frequency_cm-1": 332, "mean_frequency_by_element_cm-1": {"Ba": 110, "Cr": 309, "Mo": 277, "O": 417}, "debye_temperature_of_the_mean_frequency_K": 636, "widest_gap_cm-1": 38, "branch_groups": [{"branches": 82, "range_cm-1": [0, 584], "kinetic_energy_percent": {"O": 57, "Ba": 22, "Cr": 14}}, {"branches": 6, "range_cm-1": [599, 709], "kinetic_energy_percent": {"O": 89}}, {"branches": 2, "range_cm-1": [747, 756], "kinetic_energy_percent": {"O": 100}}], "zero_point_energy_meV_per_atom": 61.7, "vibrational_free_energy_meV_per_atom": {"50 K": 61, "100 K": 60, "200 K": 50, "298 K": 32, "600 K": -60, "1000 K": -237}, "vibrational_entropy_J_per_K_mol_atoms": {"50 K": 1.5, "100 K": 5.4, "200 K": 13.8, "298 K": 20.9, "600 K": 36.2, "1000 K": 48.4}, "isochoric_heat_capacity_J_per_K_mol_atoms": {"50 K": 3.4, "100 K": 8.5, "200 K": 15.9, "298 K": 19.7, "600 K": 23.4, "1000 K": 24.3}, "isochoric_specific_heat_at_298_K_J_per_g_K": 0.39, "mean_on_site_force_constant_N_per_m": {"Ba": 111, "Cr": 341, "Mo": 554, "O": 188}, "rms_displacement_along_one_axis_at_298_K_Å": {"Ba": 0.075, "Cr": 0.057, "Mo": 0.052, "O": 0.077}, "rms_displacement_along_one_axis_at_0_K_Å": {"Ba": 0.035, "Cr": 0.036, "Mo": 0.029, "O": 0.056}, "rms_displacement_by_axis_at_298_K_Å": {"Ba": {"c": 0.08, "perpendicular to c": 0.073}, "Cr": {"c": 0.056, "perpendicular to c": 0.058}, "Mo": {"c": 0.051, "perpendicular to c": 0.053}, "O": {"c": 0.077, "perpendicular to c": 0.077}}}, "ground_state": {"method": "r²SCAN+U", "program": "dft", "energy_above_hull_meV_per_atom": 0, "magnetic_order": "antiferromagnetic"}, "notes_on_the_results": {"notes": ["The optical frequencies at Γ are without the shift of the longitudinal modes, which takes none above the highest.", "The zone's boundary is listed only where a wave doubles the cell. The softest mode there has 59% of its kinetic energy on Ba, 17% on O, 12% on Mo and 12% on Cr, and moves the atoms mostly perpendicular to c.", "The forces are those of its calculated antiferromagnetic order at 0 K."]}, "run_times": {"this_property": ["r²SCAN+U single point, 123 runs (spin-polarised): from 54 s (60 atoms, 32 k-points) to 5.1 min (120 atoms, 16 k-points) on 16 vCPUs, summing to 4.6 h.", "PBEsol+U single point (60 atoms, 12 k-points, spin-polarised): 41 s on 4 vCPUs (AMD EPYC).", "PBEsol+U single point (60 atoms, 60 k-points, spin-polarised): 41 s on 16 vCPUs (AMD EPYC).", "PBEsol+U relaxation (60 atoms, 12 k-points, spin-polarised, 7 steps): 27 s on 16 vCPUs (AMD EPYC).", "PBEsol+U single point with band energies, 3 runs (60 atoms, 60 k-points, spin-polarised): from 42 s (bands at 7 k-points) to 72 s (bands at 37 k-points) on 16 vCPUs (AMD EPYC), summing to 2.9 min.", "PBEsol+U DFPT permittivity and Born charges with their ground state (60 atoms, 24 k-points, 64-point k-mesh for the field's response in a reduced basis, spin-polarised): 18 min on 32 vCPUs (AMD EPYC).", "phonopy, phonon spectrum and thermal properties from given force constants (30 atoms): 14 s on 4 vCPUs (Intel Xeon).", "phonopy, phonon density of states from given force constants (30 atoms): 3 s on 4 vCPUs (Intel Xeon).", "phonopy, phonon dispersion from given force constants (30 atoms): 2 s on 4 vCPUs (Intel Xeon).", "Together these used 84 vCPU-hours."]}}